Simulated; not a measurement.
{"series": "Knocking atoms off bare amorphous InGaZnO₄, then modified (O replaced by 2 F: 4 in the cell, or 3.4 per nm²), along the normal", "what_changes": "the kicked atoms", "about": "These values are gathered from the members' own records, and the series may have further members that aren't given here. A pair of members is compared in the methods that have both. The methods disagree on it if two put it in opposite orders, each by more than any stated margin, and it's otherwise too close to tell if one is within that margin. Signs are counted likewise. A percentage is null where the mean size is within the margin. Agreement between methods doesn't show that they're right.", "quantities": [{"quantity": "the least kick that takes it off, in eV", "methods_and_checks": ["Molecular dynamics in r²SCAN in VASP, on few k-points, with each threshold found to within 3%. Where surfaces are compared, each has one site, chosen for its few bonds to the host, and beside a foreign atom if any is. It needn't be the easiest site. A group's atoms all get the same velocity, and the threshold for a recoil of just one of them could be quite different. A sample was searched again in other functionals. Three thresholds in r²SCAN were checked against electron-beam damage. A threshold's largest part is the energy to free an atom, which was checked by 24 elements' cohesive energies, without zero-point or spin–orbit terms. In r²SCAN those are a mean of 0.36 eV (6%) off, and the differences between elements 0.51 eV (25%), of which 94% have the right sign. The three thresholds meet the marks that were set beforehand, and those differences miss theirs, of 20%. Neither check has a surface of this sort, so it's unchecked."], "members": [{"member": "GaF from atom 86, with 5 bonds to F, O and Zn", "note": "GaF₃ leaves. After a weaker kick it comes back while moving fast sideways, and might then bounce off.", "r²SCAN": 14.5}, {"member": "ZnF from atom 77, with 5 bonds to F, Ga and O", "note": "ZnF₂ leaves. Its own record lists doubts.", "r²SCAN": 7.29}]}, {"quantity": "the frozen removal energy, in eV", "methods_and_checks": ["In VASP, on few k-points. The energy to take the kicked atoms far away with every atom frozen, theirs and the slab's, as single points on the r²SCAN structure. The slab and the free atoms are each neutral, and each the lowest that a few starting spins led to. The other methods start from r²SCAN's electronic states, and only rVV10 has long-range dispersion. Nothing relaxes, so it's more than a desorption energy. It can't be measured."], "members": [{"member": "GaF from atom 86, with 5 bonds to F, O and Zn", "r²SCAN": 9.86, "r²SCAN+rVV10": 10.16, "PBEsol": 9.4, "RPBE": 7.54, "HSE06": 9.89}, {"member": "ZnF from atom 77, with 5 bonds to F, Ga and O", "note": "Its own record lists doubts.", "r²SCAN": 8.74, "r²SCAN+rVV10": 9.0, "PBEsol": 8.24, "RPBE": 6.6, "HSE06": 8.78}], "agreement": {"margin": 0.1, "all methods": {"on_each_member's_sign": {"agree": 2, "disagree": 0}, "on_each_pair's_order": {"agree": 1, "disagree": 0}}, "r²SCAN+rVV10 against r²SCAN": {"on_each_member's_sign": {"agree": 2, "disagree": 0}, "on_each_pair's_order": {"agree": 1, "disagree": 0}, "mean_difference": 0.28, "mean_absolute_difference_as_percent_of_the_mean_size": 3.0, "mean_absolute_difference_in_changes_between_members_as_percent_of_their_mean_size": 3.6}, "PBEsol against r²SCAN": {"on_each_member's_sign": {"agree": 2, "disagree": 0}, "on_each_pair's_order": {"agree": 1, "disagree": 0}, "mean_difference": -0.48, "mean_absolute_difference_as_percent_of_the_mean_size": 5.2, "mean_absolute_difference_in_changes_between_members_as_percent_of_their_mean_size": 3.6}, "RPBE against r²SCAN": {"on_each_member's_sign": {"agree": 2, "disagree": 0}, "on_each_pair's_order": {"agree": 1, "disagree": 0}, "mean_difference": -2.23, "mean_absolute_difference_as_percent_of_the_mean_size": 24.0, "mean_absolute_difference_in_changes_between_members_as_percent_of_their_mean_size": 16.1}, "HSE06 against r²SCAN": {"on_each_member's_sign": {"agree": 2, "disagree": 0}, "on_each_pair's_order": {"agree": 1, "disagree": 0}, "mean_difference": 0.035, "mean_absolute_difference_as_percent_of_the_mean_size": 0.4, "mean_absolute_difference_in_changes_between_members_as_percent_of_their_mean_size": 0.9}}}]}